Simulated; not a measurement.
{"formula": "CuCm2O4", "space_group": "I4/mmm", "property": "relaxed structure and formation energy", "method": {"name": "r²SCAN+U (U = 3 eV on Cu)", "program": "dft", "known_error": "On oxides, oxysalts and halides of mono- and divalent Cu in our tests, each left out of the fit of its elements' energies, it missed measured formation enthalpies by 0.02 eV per atom on average."}, "notes": ["DFT took every step of the relaxation. No distortion of lower symmetry was looked for, except any that an order of spins or orbitals brings, so the crystal may be unstable against one.", "The values with spin–orbit coupling rest on a further run, with no atom moved and the spins started along c. All the others leave it out. With Pa to Cm we haven't tested the coupling's effect on the formation energy against measurement, and it can differ much between functionals and between programs.", "The hull is built from a list of measured and predicted phases of these elements, in the same method. Most of those were relaxed by a learned potential and then loosely by DFT, which in a few left the potential's cell as it was.", "The energies of the metals with a U, and of O₂, F₂ and Cl₂, each have a shift that is fitted to measured formation enthalpies.", "The density takes Cm's mass number as 247.", "The states at the Fermi level are averaged over about 0.1 eV.", "A label such as O1 counts that element's sites, in the structure's order.", "Nearly all the compounds of Cm from which the hull is built are copies of like elements' compounds, so a missing competing phase is likelier than usual.", "Curium has no stable isotope, so this crystal is radioactive.", "r²SCAN+U can choose the wrong magnetic order, or give one to a crystal that really has none."], "caution": "Some of these results are doubtful; see the notes after them.", "structure": {"cell": {"a": 3.929, "c": 12.118}, "sites": [["Cu", "2a", 0, 0, 0], ["Cm", "4e", 0, 0, 0.3516], ["O", "4c", 0, 0.5, 0], ["O", "4d", 0, 0.5, 0.25]], "relaxed_in": "r²SCAN+U (U = 3 eV on Cu)", "before_relaxation": {"source": "a guess, made by putting other elements into another crystal's structure, with its cell estimated from like compounds, by learned potentials and a fit to DFT's volumes", "space_group": "I4/mmm", "cell": {"a": 3.935, "c": 12.056}, "sites": [["Cu", "2a", 0, 0, 0], ["Cm", "4e", 0, 0, 0.3501], ["O", "4c", 0, 0.5, 0], ["O", "4d", 0, 0.5, 0.25]]}}, "values": {"formation_energy_eV_per_atom": -2.801, "energy_above_hull_meV_per_atom": 0, "band_gap_eV": 0.0, "states_at_fermi_level_per_eV_per_atom": 0.14, "unenhanced_sommerfeld_coefficient_mJ_per_K2_per_mol_of_atoms": 0.34, "density_g_per_cm3": 11.04, "volume_Å3_per_atom": 13.36, "magnetic_order": "antiferromagnetic", "kind_of_order_is_decided_in_this_method": true, "net_moment_μB_per_formula_unit": 0.0, "formation_energy_with_spin_orbit_eV_per_atom": -2.783, "band_gap_with_spin_orbit_eV": 0.0, "states_at_fermi_level_with_spin_orbit_per_eV_per_atom": 0.27, "dimensions_of_bonding": 3, "is_polar": false, "nearest_neighbours_Å": {"Cu–O": 1.96, "Cm–O": 2.32}, "neighbours": {"Cu": "4 O at 1.96 Å [CuO₄ square]", "Cm": "8 O (4 at 2.32 and 4 at 2.66 Å) [CmO₈ cube]", "O1": "2 Cu at 1.96 Å (180° apart) and 4 Cm at 2.66 Å", "O2": "4 Cm at 2.32 Å"}, "shortest_distances_of_other_pairs_Å": {"Cu–Cm": 3.31, "Cm–Cm": 3.6, "Cu–Cu": 3.93}, "lowest_mixture_of_other_formulas": [{"formula": "Cm2O3", "space_group": "Ia-3", "share_of_atoms": 0.714, "formation_energy_eV_per_atom": -3.588, "structure_is_by_analogy": true}, {"formula": "CuO", "space_group": "C2/c", "share_of_atoms": 0.286, "formation_energy_eV_per_atom": -0.813, "structure_is_from": "the Materials Project"}], "energy_above_that_mixture_meV_per_atom": -6}, "notes_on_the_results": {"notes": ["Through its 4 O, Cu shares edges with 8 Cm, and corners with 4 Cu (Cu–O–Cu 180°). Through its 8 O, Cm shares a face with 1 Cm, edges with 4 Cu and 8 Cm, and corners with 4 Cm.", "The formation energy is relative to Cu's fitted energy, antiferromagnetic distorted double hcp Cm and O₂'s fitted energy.", "Another structure of this formula, one built by analogy with a form of Gd₂CuO₄, in space group Cmce, lies 1 meV per atom below the crystal, which counts as a tie, and has nearly the same volume.", "The relaxed crystal is itself among the listed phases, one built by analogy with a form of Nd₂CuO₄.", "Occupations of the d shells' natural orbitals, out of 1 for each spin, with U = 3 eV on Cu: Cu, majority 1.00 × 3, 0.97 × 2 and minority 1.00 × 3, 0.97, 0.49.", "The electrons with a U may settle in several states, and this is the lowest that a search found in this cell.", "It has no gap, as the valence and conduction bands overlap, by at least 0.21 eV.", "With spin–orbit coupling it has no gap, as the valence and conduction bands overlap by at least 0.31 eV. Without it there is none, as they overlap by at least 0.21 eV. The two overlaps come from different k-points, so a change in them needn't all be the coupling's.", "The crystal comes out as a metal with its U, which suits insulators: a U favours moments, and an order of charges or orbitals that would open a gap can be missed."]}, "run_times": {"relaxation_and_ground_state": ["r²SCAN+U single point, 13 runs (spin-polarised): from 17 s (7 atoms, 288 k-points, light settings) to 56 s (14 atoms, 144 k-points, light settings) on 4 vCPUs, summing to 7.1 min.", "r²SCAN+U single point, 4 runs (14 atoms, spin-polarised): from 11 s (144 k-points, light settings) to 4.7 min (512 k-points) on 16 vCPUs, summing to 6.9 min.", "r²SCAN+U relaxation, 3 runs (spin-polarised): from 22 s (7 atoms, 400 k-points, 6 steps) to 3.6 min (14 atoms, 200 k-points, 7 steps) on 16 vCPUs, summing to 6.4 min.", "r²SCAN+U search for the lowest filling of the orbitals (14 atoms, 3×3×3 k-mesh, spin-polarised, light settings): 22 s on 4 vCPUs (Intel Xeon).", "r²SCAN+U single point with band energies, 4 runs (14 atoms, 512 k-points, spin-polarised): from 2.6 min (bands at 207 k-points) to 8.1 min (bands at 353 k-points) on 16 vCPUs, summing to 21 min.", "r²SCAN+U single point with density of states (14 atoms, 162 k-points, 1,296-point k-mesh for the density of states, spin-polarised): 1.8 min on 16 vCPUs (Intel Xeon).", "r²SCAN+U+SOC single point with density of states (14 atoms, 162 k-points, 1,296-point k-mesh for the density of states): 7.2 min on 16 vCPUs (AMD EPYC).", "r²SCAN+U+SOC single point with band energies (14 atoms, 162 k-points, bands at 12 k-points): 2.2 min on 16 vCPUs (AMD EPYC).", "Together these used 13 vCPU-hours."]}}